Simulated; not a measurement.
{"formula": "BaCa2Ga4", "space_group": "Immm", "property": "orbital make-up of the electronic states", "method": {"name": "r²SCAN, with Löwdin's projections of the states", "program": "our DFT code", "known_error": "In our tests on 61 crystals, our DFT code and VASP agreed within 0.05 eV on a centre and 1 point on a share nine times in ten, but another choice of orbitals often changes a share by 10 to 60% of itself, and typically moves a centre by 0.1 eV, or by 0.3 for an early metal's d and 0.7 for a metal's p."}, "notes": ["Our DFT code projects the states on free atoms' orbitals, made orthogonal by Löwdin's method, and our own script averages over energy, so counts and shares are approximate.", "A shell's centre is the mean energy of the middle 80% of its filled states, over all its element's atoms, and its marks are the means around their 10% and 90% points. Its count includes its share of the bonds, so a formally empty shell has one too.", "Energies are from the Fermi level, and states are counted down to −17 eV. A shell may have gaps between its marks, so its centre is a mean and needn't be a level. Weight in a distant band can pull a mark far out, and the centre too.", "Densities of states are of both spins, and are converged to about 5%, except beside narrow peaks and in dips. Those at the Fermi level are averaged over about 0.1 eV, so beside a steep edge they take in its tail.", "The rest of the states lies in shells that aren't named, such as most elements' outer s, or in no orbital, as between the atoms. Most metals' empty p shells aren't projected on, so their neighbours' counts and shares take in part of that weight.", "The empty d shells of Ba and Ca are projected on for the shares, and not for the counts.", "The d shells of Ba and Ca are wide enough to take in part of the neighbours' states, so their weight at the Fermi level can be too high.", "These states are calculated without spin–orbit coupling, which would split Ba 5p."], "structure": {"cell": {"a": 4.34, "b": 4.779, "c": 18.69}, "sites": [["Ba", "2a", 0, 0, 0], ["Ca", "4j", 0.5, 0, 0.1869], ["Ga", "4i", 0, 0, 0.4278], ["Ga", "4j", 0.5, 0, 0.3587]], "relaxed_in": "r²SCAN", "starting_structure": "a calculated one from the Alexandria database"}, "values": {"filled_shells": {"Ba 5p": {"electrons_per_atom": 5.9, "centre_eV": -13.29, "lower_mark_eV": -13.5, "upper_mark_eV": -12.4}, "Ga 4s": {"electrons_per_atom": 1.3, "centre_eV": -6.02, "lower_mark_eV": -7.9, "upper_mark_eV": -2.7}, "Ga 4p": {"electrons_per_atom": 2.7, "centre_eV": -1.74, "lower_mark_eV": -6.0, "upper_mark_eV": -0.3}}, "states_at_the_fermi_level_per_eV_per_atom": 0.61, "mean_states_per_eV_per_atom_in_ranges_from_the_fermi_level": {"−1.5 to 0 eV": 0.69, "−0.3 to 0 eV": 0.74, "0 to 0.3 eV": 0.52, "0 to 1.5 eV": 0.45}, "shares_at_the_fermi_level_percent": {"Ga 4p": 60, "Ca 3d": 20, "Ba 5d": 13, "Ga 4s": 1, "the rest": 5}, "states_at_the_fermi_level_per_eV_per_atom_of_its_element": {"Ba 5d": 0.56, "Ca 3d": 0.43, "Ga 4s": 0.01, "Ga 4p": 0.65}}, "ground_state": {"method": "r²SCAN", "program": "our DFT code", "energy_above_hull_meV_per_atom": 35, "magnetic_order": "none"}, "notes_on_the_results": {"notes": ["Within 1.5 eV of the Fermi level the density of states, per eV and atom and averaged over about 0.1 eV, is highest (1.05) at −0.50 eV. It stays above half of that from −0.93 to +0.13 eV. Within 1.5 eV of the Fermi level it is lowest (0.33) at +0.75 eV."]}, "run_times": {"this_property": ["Our DFT code, r²SCAN single point with density of states, 2 runs (7 atoms, 9×9×9 k-mesh, 16×16×16 k-mesh for the density of states): 32 s each on 16 vCPUs (AMD EPYC).", "Of these, the runs added for the analysis of the shells (methods run: r²SCAN) used 8.5 vCPU-minutes.", "Of these, the runs added for the analysis of the Fermi level (methods run: r²SCAN) used 8.5 vCPU-minutes.", "A calculation may also rest on runs that weren't added for it."]}}